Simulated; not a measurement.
{"formula": "BN", "space_group": "P6_3/mmc", "property": "point defect", "of": {"defect": "interstitial O"}, "method": {"name": "DD-RSH-CAM supercell at one k-point, with the atoms relaxed from where r²SCAN+rVV10 left them after a search in PBEsol, and corrected for its size", "program": "VASP 6.6.1, with our DFT code for the band gap and the permittivities, and pydefect 0.10.1 for the correction", "known_error": "This sort of defect wasn't checked systematically, but donors' levels deeper than 0.1 eV were 0.4 eV from measured ones on average, and anion vacancies' 0.2 eV; those tests had no relaxation in the hybrid. This method failed a later check on impurities of many sorts, though it would have passed without the cases in Ge. It missed 6 of 24 measured levels, and we allowed at most a fifth. With each missed one put at a band edge, it was off by 19% of the gap on average, and a guess of mid-gap by 28%. That leaves out 82 more, which it hadn't settled or hadn't been run for. Of the 17 in hosts other than Ge it missed 3, and was off by 14%, against that guess's 25%."}, "notes": ["Charges from 0 to −2 were calculated, in a supercell of 96 atoms whose images lie 9.9 Å apart. There, at one mean-value k-point, away from Γ, VASP relaxed six defect structures with PBEsol, and then, with r²SCAN+rVV10, the best at each charge that the defect held. A relaxation stops, often at its first step in the second functional, once it is predicted to gain under 4 meV more in the first or 8 meV in the second, and that gain is counted. One that runs out of steps may have up to 50 meV left. The size correction (after Kumagai and Oba) uses a static permittivity of 3.2 to 6.3 by axis.", "Each charge's spin was chosen at a k-point that splits degenerate levels, and in PBEsol unless another came close there, so a higher one may be the true one. Only its likeliest places were calculated, so a lower one may have been missed. Only the nearest neighbours are listed, so longer bonds may be left out.", "The remaining notes are on the crystal's structure and ground state.", "The gap in r²SCAN+rVV10 is typically 20 to 30% too narrow, by our tests."], "caution": "Some of these results are doubtful; see the notes after them.", "values": {"stable_charges": null, "transition_levels": null}, "structure": {"cell": {"a": 2.501, "c": 6.526}, "sites": [["B", "2c", "1/3", "2/3", 0.25], ["N", "2d", "1/3", "2/3", 0.75]], "relaxed_in": "r²SCAN+rVV10", "starting_structure": "a measured one from the Crystallography Open Database"}, "ground_state": {"method": "r²SCAN+rVV10", "program": "our DFT code", "energy_above_hull_meV_per_atom": 0, "magnetic_order": "none"}, "notes_on_the_results": {"notes": ["The defect's levels aren't settled, since at a charge of −2 the whole cell rearranged. Started from the same rearrangement, the perfect supercell gains nothing that matters in PBEsol, so the rearrangement is the defect's own, and reaches too far for this cell. The study goes on without counting those runs of the defect, so none of the numbers below is settled. That leaves no calculated state at a charge of −2, though one there may be stable. It may lie far lower, so any formation energy below may be far too high, and any charge beyond those that were calculated is a guess.", "VASP then relaxed the perfect cell and three of the defect's structures in DD-RSH-CAM, on the same lattice but without dispersion forces. The perfect cell's atoms hardly moved. The valence-band top is the perfect cell's highest level, moved by r²SCAN's step from its k-point to the true top, and the gap of 6.7 eV is DD-RSH-CAM's by our DFT code. DD-RSH-CAM's share of exact exchange falls from 100% at short range to 26% at long range, which is the inverse of the crystal's electronic permittivity, and is half way between at 0.3 Å.", "As the Fermi level rises through the gap, the defect's charge goes from 0 to −1. (0/−1) lies 3.11 eV above the valence-band top and 3.63 eV below the conduction-band bottom.", "Counting from the valence-band top, the study from r²SCAN+rVV10's energies, in HSE06's gap of 5.5 eV, has (0/−1) at 2.32 eV. That puts (0/−1) 3.20 eV below HSE06's conduction-band bottom.", "At a charge of −1, with one unpaired electron and 68% of the atoms' spin on one O, it has 2 B at 1.52 Å. At a charge of 0, it has 1 B at 1.44 Å and 1 N at 1.47 Å.", "The defect's own relaxation in DD-RSH-CAM gained 0.05 eV at 0 and 0.10 eV at −1.", "At a charge of 0 the defect can capture an electron from the conduction-band bottom, which frees 3.63 eV. Its luminescence isn't settled, since its levels aren't, so these numbers are only for information. The atoms then move, by 5.3 amu^½ Å in mass-weighted distance, and give 3.37 eV to phonons, so the emission peaks at 0.26 eV. Of that relaxation, 0.12 eV is the correction for the cell's size, mostly for the ions' polarisation beyond it. The motion and its forces are only those within the cell. By the forces that set off that motion, the phonons' mean energy is 57 meV, and so the Huang–Rhys factor is 59. That makes the band 1.03 eV wide at half its height in the cold, and 1.15 eV at 300 K. The two states' parabolas cross 0.01 eV up, which is the classical barrier to capture without light. Any error in DD-RSH-CAM's gap passes into these energies.", "At a charge of −2 at least one starting structure didn't settle, or rearranged the whole cell, and is left out. No run was made at a positive charge, since the search stops where PBEsol shows no level of the defect's own for more holes, so such a state isn't ruled out.", "These further numbers aren't settled. A state at a charge of −2 isn't counted, since the whole cell rearranged before the hybrid's own relaxation. If it is counted, then by DD-RSH-CAM's own states, at 0, −1 and −2, (−1/−2) lies 2.71 eV below the conduction-band bottom.", "No functional gave this defect settled charges or levels, so there are none to compare.", "Across a series of dopants between the atoms in this crystal, r²SCAN+rVV10, HSE06 and DD-RSH-CAM agree on the trend of the levels that all three give as values. Among 7 dopants, 41 pairs of those levels have the same charges and lie at least 5% of the gap apart in some functional, and all three put 41 of these pairs in the same order. That leaves out any level that one of them doesn't settle, on which they may agree less. On whether a dopant can turn positive, negative, both or neither anywhere in the gap, they agree for 7 of the 7 whose stable charges all three give."]}, "run_times": {"this_property": ["Our DFT code, r²SCAN DFPT permittivity and Born charges with their ground state (4 atoms, 324 k-points, further k-points of its own for the field's response): 16 s on 4 vCPUs (Intel Xeon).", "Our DFT code, RPA@r²SCAN dielectric matrix at one q-point with its ground state (4 atoms, 18 k-points, 317 empty bands, 150 eV screening cutoff): 2 s on 4 vCPUs (AMD EPYC).", "Our DFT code, DD-RSH-CAM single point (4 atoms, 192 k-points): 3 s on 16 vCPUs (AMD EPYC).", "Our DFT code, DD-RSH-CAM's screened stand-in single point with band energies (4 atoms, 192 k-points, bands at 6 k-points): 11 s on 16 vCPUs (AMD EPYC).", "Our DFT code, r²SCAN single point, 2 runs (4 atoms): 3 s (324 k-points) and 7 s (1,350 k-points) on 4 vCPUs.", "Our DFT code, r²SCAN single point with band energies, 4 runs (4 atoms): from 2 s (720 k-points, bands at 4 k-points) to 4 s (324 k-points, bands at 140 k-points) on 4 vCPUs, summing to 12 s.", "Our DFT code, HSE06 single point with band energies (4 atoms, 192 k-points, bands at 6 k-points): 12 s on 16 vCPUs (AMD EPYC).", "Our DFT code, r²SCAN DFPT Γ-point phonons, permittivity and Born charges with their ground state (4 atoms, 324 k-points, further k-points of its own for the field's response): 8 s on 4 vCPUs (Intel Xeon 6975P-C).", "pydefect, finite-size charge corrections, 8 runs: 2 to 3 s each on 4 vCPUs (AMD EPYC), summing to 20 s.", "Its runs, timed or not, include those on the perfect crystal, and the semilocal search for the defect's structures."]}}